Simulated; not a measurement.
{"material": "V₂Ga₅ on Si(111)", "family": "metallic compounds on silicon and germanium", "design": {"semiconductor": "Si", "face": "(111)", "contact": "V2Ga5"}, "name": "V₂Ga₅ on Si(111)", "semiconductor": "Si", "semiconductor_face": "(111)", "contact": "V2Ga5", "contact_structure": "relaxed from COD 9008112", "contact_space_group": "P4/mbm", "spin": "none, so any magnetic order is left out", "terminating_element": null, "segregated_element": null, "method": "Periodic cells of alternating semiconductor and contact, each with two interfaces and its own orientation of the contact, which takes the strain. The learned potential PET-MAD chose each cell's endings and arrangement. Our DFT code then relaxed all but the semiconductor's middle in r²SCAN (PAW, 480 eV). A barrier joins r²SCAN's Fermi level to the bulk's HSE06 band edges through the electrostatic potential in that middle, with spin–orbit coupling in the valence edge. It and the interface energy are means of the cell's two interfaces. The interface energy is against the bulk semiconductor and the strained contact, whose strain energy is the learned potential's, at the chemical potentials given, which are in the middle of any range that is left free, and against the pure element for any added atoms. That with no reservoir has each cell at the potentials that favour it least, of those that the two crystals allow. A relaxation has settled once its forces are under 0.12 eV/Å and the next step promises under 0.03 eV, or once they are under 0.35 eV/Å and two steps have gained under 0.03 eV.", "check_against_measurements": {"summary": "This method failed its comparison with measurements on such contacts. Against published barriers of 12 compound contacts on Si and Ge, half of them sputtered nitrides and most with one reading, it was 0.30 eV off (root mean square). The difference between two contacts was 0.36 eV off, which is worse than the 0.26 eV of predicting none, and had the right sign in only 7 of 18 pairs that differ by 0.2 eV or more. Three of the nitrides, including the worst miss, had an amorphous layer at the interface, which the calculation lacks, but it fails without them too. SiGe and interface energies are unchecked. So these values are this method's, and aren't known to be a real contact's.", "properties": {}}, "notes": ["every interface is clean and at 0 K; the search lets the outer 3 to 4 Å of each crystal mix, which for a reactive metal can take up most or all of the contact, as that may be only 11 Å thick", "the search is short and can miss the lowest arrangement, and the barriers have no image lowering or band bending", "the k-mesh is shifted to leave out the zone's centre, so states at a band's very edge aren't sampled; a negative barrier means that the Fermi level lies in the band, and its size is rough", "VASP supplied the band edges' small steps from the k-mesh to the true extrema, and the spin–orbit shift"], "electron_barrier_eV": 0.54, "hole_barrier_eV": 0.58, "hse06_band_gap_eV": 1.12, "interface_energy_J_per_m2": 1.21, "interface_energy_with_no_reservoir_J_per_m2": 1.24, "values_are": "means over the cells", "cells_without_a_result": 0, "barrier_standard_error_eV": 0.1, "barrier_standard_error_is": "from the 0.14 eV by which such a contact's cells usually scatter", "chemical_potentials_against_the_elements_eV": {"Si": 0.0, "V": -0.47, "Ga": -0.19}, "cells": [{"contact_face": "(110)", "contact_strains_percent": [5.8, -3.4], "area_angstrom2": 102.5, "formula": "Ga88Si128V36", "electron_barrier_eV": 0.47, "hole_barrier_eV": 0.65, "interface_energy_J_per_m2": 1.16, "k_mesh": [4, 2, 1], "largest_force_eV_per_angstrom": 0.075, "relaxation_settled": true, "thickest_mixed_layer_angstrom": 0.0, "contact_atoms": 124, "contact_atoms_over_3.6_angstrom_from_the_semiconductors": 97, "structure_from_the_learned_potential": {"lattice_angstrom": [[7.693, 0.0, 0.0], [0.0, 13.324, 0.0], [1.902, 2.765, 43.868]], "species": ["V", "V", "Ga", "Ga", "Ga", "V", "Ga", "Ga", "V", "V", "V", "Ga", "Ga", "Ga", "Ga", "Ga", "Ga", "Ga", "Ga", "Ga", "Ga", "Ga", "Ga", "V", "V", "V", "Si", "Si", "Si", "Si", "Si", "Si", "Si", "Si", "Si", "Si", "Si", "Si", "Si", "Si", "Si", "Si", "Si", "Si", "Si", "Si", "Si", "Si", "Si", "Si", "Si", "Si", "Si", "Si", "Si", "Si", "Si", "Si", "Si", "Si", "Si", "Si", "Si", "Si", "Si", "Si", "Si", "Si", "Si", "Si", "Si", "Si", "Si", "Si", "Si", "Si", "Si", "Si", "Si", "Si", "Si", "Si", "Si", "Si", "Si", "Si", "Si", "Si", "Si", "Si", "Si", "Si", "Si", "Si", "Si", "Si", "Si", "Si", "Si", "Si", "Si", "Si", "Si", "Si", "Si", "Si", "Si", "Si", "Si", "Si", "Si", "Si", "Si", "Si", "Si", "Si", "Si", "Si", "Si", "Si", "Si", "Si", "Si", "Si", "Si", "Si", "Si", "Si", "Si", "Si", "Si", "Si", "Si", "Si", "Si", "Si", "Si", "Si", "Si", "Si", "Si", "Si", "Si", "Si", "Si", "Si", "Si", "Si", "Si", "Si", "Si", "Si", "Si", "Si", "V", "V", "V", "Ga", "Ga", "Ga", "Ga", "Ga", "Ga", "Ga", "Ga", "Ga", "Ga", "Ga", "Ga", "V", "V", "V", "V", "Ga", "Ga", "Ga", "Ga", "Ga", "V", "V", "Ga", "Ga", "Ga", "Ga", "Ga", "Ga", "Ga", "Ga", "Ga", "Ga", "Ga", "Ga", "V", "V", "V", "V", "V", "V", "Ga", "Ga", "Ga", "Ga", "Ga", "Ga", "Ga", "Ga", "Ga", "Ga", "Ga", "Ga", "V", "V", "V", "V", "V", "V", "Ga", "Ga", "Ga", "Ga", "Ga", "Ga", "Ga", "Ga", "Ga", "Ga", "Ga", "Ga", "Ga", "Ga", "Ga", "Ga", "Ga", "Ga", "V", "V", "V", "V", "V", "V", "Ga", "Ga", "Ga", "Ga", "Ga", "Ga", "Ga", "Ga", "Ga", "Ga", "Ga", "Ga"], "cartesian_positions_angstrom": [[5.165, 4.492, -15.762], [2.554, 4.491, -15.76], [3.861, 0.386, -15.658], [1.291, 0.271, -15.644], [6.431, 0.272, -15.644], [0.013, 9.382, -15.767], [6.414, 6.936, -15.606], [1.302, 6.937, -15.606], [5.146, 9.389, -15.692], [2.572, 9.389, -15.691], [0.013, 4.509, -15.646], [3.859, 6.756, -15.247], [3.861, 11.389, -14.241], [6.421, 2.536, -14.23], [1.301, 2.535, -14.231], [1.297, 11.338, -14.206], [6.428, 11.337, -14.206], [3.862, 2.781, -14.083], [6.324, 5.24, -13.57], [1.406, 5.241, -13.57], [6.438, 8.635, -13.545], [1.29, 8.636, -13.539], [3.865, 8.794, -13.529], [5.098, 0.277, -13.42], [2.623, 0.277, -13.421], [7.705, 0.29, -13.286], [3.857, 2.248, -11.582], [5.942, 12.22, -11.521], [1.771, 12.224, -11.524], [0.01, 2.179, -11.524], [0.009, 8.755, -11.349], [5.799, 5.527, -11.289], [1.913, 5.527, -11.285], [3.856, 8.913, -11.208], [3.858, 13.302, -10.932], [5.787, 3.268, -10.635], [1.926, 3.267, -10.634], [5.828, 10.03, -10.594], [1.881, 10.033, -10.601], [3.856, 6.648, -10.572], [0.01, 0.043, -10.516], [0.008, 6.594, -10.455], [3.852, 13.332, -8.421], [1.936, 3.313, -8.268], [5.77, 3.31, -8.268], [5.791, 10.022, -8.236], [1.913, 10.025, -8.24], [3.853, 6.652, -8.22], [0.008, 0.02, -8.18], [0.008, 6.661, -8.143], [3.853, 11.144, -7.499], [5.742, 1.101, -7.481], [1.964, 1.105, -7.481], [3.854, 4.426, -7.462], [0.005, 4.412, -7.457], [1.939, 7.793, -7.448], [5.767, 7.789, -7.447], [0.005, 11.118, -7.437], [5.77, 7.773, -5.104], [1.923, 7.773, -5.104], [0.0, 11.104, -5.104], [5.77, 1.11, -5.104], [3.846, 11.104, -5.104], [1.923, 1.11, -5.104], [0.0, 4.442, -5.104], [3.846, 4.442, -5.104], [0.0, 8.883, -4.318], [3.846, 8.883, -4.318], [1.923, 12.214, -4.318], [0.0, 2.221, -4.318], [5.77, 12.214, -4.318], [3.846, 2.221, -4.318], [1.923, 5.552, -4.318], [5.77, 5.552, -4.318], [0.0, 8.883, -1.963], [3.846, 8.883, -1.963], [1.923, 12.214, -1.963], [0.0, 2.221, -1.963], [5.77, 12.214, -1.963], [3.846, 2.221, -1.963], [1.923, 5.552, -1.963], [5.77, 5.552, -1.963], [1.923, 9.993, -1.178], [5.77, 9.993, -1.178], [3.846, 13.324, -1.178], [1.923, 3.331, -1.178], [0.0, 0.0, -1.178], [5.77, 3.331, -1.178], [3.846, 6.662, -1.178], [0.0, 6.662, -1.178], [1.923, 9.993, 1.178], [5.77, 9.993, 1.178], [3.846, 13.324, 1.178], [1.923, 3.331, 1.178], [7.693, 13.324, 1.178], [5.77, 3.331, 1.178], [3.846, 6.662, 1.178], [7.693, 6.662, 1.178], [3.846, 11.104, 1.963], [0.0, 11.104, 1.963], [5.77, 1.11, 1.963], [3.846, 4.442, 1.963], [1.923, 1.11, 1.963], [0.0, 4.442, 1.963], [5.77, 7.773, 1.963], [1.923, 7.773, 1.963], [3.846, 11.104, 4.318], [7.693, 11.104, 4.318], [5.77, 1.11, 4.318], [3.846, 4.442, 4.318], [1.923, 1.11, 4.318], [7.693, 4.442, 4.318], [5.77, 7.773, 4.318], [1.923, 7.773, 4.318], [5.77, 12.214, 5.104], [1.923, 12.214, 5.104], [0.0, 2.221, 5.104], [5.77, 5.552, 5.104], [3.846, 2.221, 5.104], [1.923, 5.552, 5.104], [0.0, 8.883, 5.104], [3.846, 8.883, 5.104], [1.917, 5.533, 7.438], [7.676, 8.863, 7.448], [3.85, 8.861, 7.448], [1.918, 12.24, 7.458], [5.764, 12.23, 7.462], [7.651, 2.228, 7.482], [3.879, 2.227, 7.482], [5.764, 5.513, 7.5], [1.917, 9.991, 8.142], [1.918, 3.306, 8.179], [5.763, 10.004, 8.218], [0.011, 6.631, 8.239], [3.823, 6.629, 8.239], [3.846, 0.019, 8.267], [7.682, 0.02, 8.266], [5.764, 3.326, 8.424], [1.91, 10.063, 10.452], [1.906, 3.284, 10.515], [5.757, 10.007, 10.569], [0.035, 6.625, 10.597], [3.782, 6.625, 10.598], [7.685, 0.063, 10.633], [3.825, 0.064, 10.634], [5.755, 3.352, 10.936], [5.755, 7.742, 11.207], [3.814, 11.128, 11.284], [0.007, 11.128, 11.284], [1.908, 7.903, 11.348], [1.907, 1.144, 11.527], [0.147, 4.432, 11.52], [3.666, 4.432, 11.521], [5.756, 1.08, 11.586], [1.907, 3.038, 13.28], [6.992, 3.052, 13.417], [4.516, 3.055, 13.418], [5.757, 7.863, 13.525], [0.635, 8.024, 13.539], [3.182, 8.022, 13.538], [0.525, 11.41, 13.565], [3.296, 11.412, 13.566], [5.757, 0.541, 14.081], [0.628, 5.318, 14.199], [3.188, 5.317, 14.204], [3.195, 0.787, 14.225], [0.623, 0.791, 14.23], [5.755, 5.265, 14.236], [5.756, 9.894, 15.244], [1.909, 12.141, 15.643], [7.041, 7.261, 15.688], [4.467, 7.261, 15.686], [1.908, 7.267, 15.763], [0.619, 9.714, 15.605], [3.201, 9.713, 15.605], [3.187, 3.058, 15.64], [0.635, 3.062, 15.64], [5.757, 2.945, 15.654], [4.45, 12.157, 15.758], [7.062, 12.159, 15.758], [0.629, 0.737, 17.093], [5.756, 0.71, 17.12], [3.19, 0.736, 17.094], [0.624, 5.36, 17.111], [5.756, 5.346, 17.074], [3.195, 5.359, 17.111], [0.622, 8.228, 17.859], [5.755, 8.313, 17.758], [3.197, 8.227, 17.859], [0.632, 11.208, 17.865], [5.757, 11.148, 17.823], [3.19, 11.208, 17.867], [7.036, 3.05, 17.921], [4.476, 3.05, 17.92], [1.91, 3.025, 17.904], [7.031, 9.695, 19.668], [4.482, 9.695, 19.667], [1.91, 9.728, 19.67], [0.627, 4.548, 19.726], [5.755, 4.553, 19.728], [3.191, 4.548, 19.726], [0.632, 1.534, 19.73], [5.76, 1.532, 19.732], [3.196, 1.533, 19.73], [0.628, 12.047, 20.502], [5.758, 12.042, 20.492], [3.196, 12.047, 20.502], [0.629, 7.37, 20.498], [5.759, 7.374, 20.486], [3.197, 7.37, 20.498], [7.039, 5.436, 21.928], [4.476, 5.436, 21.928], [1.911, 5.433, 21.92], [7.04, 0.652, 21.933], [4.476, 0.652, 21.933], [1.912, 0.655, 21.941], [0.629, 9.711, 21.932], [5.759, 9.711, 21.933], [3.197, 9.71, 21.932], [0.632, 3.044, 21.933], [5.761, 3.044, 21.933], [3.197, 3.044, 21.933], [0.629, 7.371, 23.357], [5.759, 7.375, 23.366], [3.197, 7.371, 23.357], [0.629, 12.043, 23.37], [5.759, 12.04, 23.384], [3.197, 12.044, 23.37], [0.633, 1.541, 24.139], [5.761, 1.536, 24.137], [3.196, 1.541, 24.139], [0.632, 4.558, 24.136], [5.761, 4.559, 24.134], [3.197, 4.558, 24.135], [7.033, 9.719, 24.197], [4.484, 9.72, 24.197], [1.912, 9.687, 24.193], [7.04, 3.039, 25.943], [4.48, 3.039, 25.942], [1.913, 3.065, 25.959], [0.625, 11.191, 26.004], [5.759, 11.108, 26.102], [3.2, 11.191, 26.004], [0.636, 8.211, 26.003], [5.762, 8.272, 26.047], [3.196, 8.212, 26.003], [0.632, 5.359, 26.762], [5.76, 5.382, 26.739], [3.194, 5.359, 26.761], [0.632, 0.732, 26.76], [5.764, 0.744, 26.796], [3.202, 0.731, 26.76]]}, "structure_relaxed_in_r2scan": {"lattice_angstrom": [[7.693, 0.0, 0.0], [0.0, 13.324, 0.0], [1.905, 2.733, 43.932]], "species": ["V", "V", "Ga", "Ga", "Ga", "V", "Ga", "Ga", "V", "V", "V", "Ga", "Ga", "Ga", "Ga", "Ga", "Ga", "Ga", "Ga", "Ga", "Ga", "Ga", "Ga", "V", "V", "V", "Si", "Si", "Si", "Si", "Si", "Si", "Si", "Si", "Si", "Si", "Si", "Si", "Si", "Si", "Si", "Si", "Si", "Si", "Si", "Si", "Si", "Si", "Si", "Si", "Si", "Si", "Si", "Si", "Si", "Si", "Si", "Si", "Si", "Si", "Si", "Si", "Si", "Si", "Si", "Si", "Si", "Si", "Si", "Si", "Si", "Si", "Si", "Si", "Si", "Si", "Si", "Si", "Si", "Si", "Si", "Si", "Si", "Si", "Si", "Si", "Si", "Si", "Si", "Si", "Si", "Si", "Si", "Si", "Si", "Si", "Si", "Si", "Si", "Si", "Si", "Si", "Si", "Si", "Si", "Si", "Si", "Si", "Si", "Si", "Si", "Si", "Si", "Si", "Si", "Si", "Si", "Si", "Si", "Si", "Si", "Si", "Si", "Si", "Si", "Si", "Si", "Si", "Si", "Si", "Si", "Si", "Si", "Si", "Si", "Si", "Si", "Si", "Si", "Si", "Si", "Si", "Si", "Si", "Si", "Si", "Si", "Si", "Si", "Si", "Si", "Si", "Si", "Si", "V", "V", "V", "Ga", "Ga", "Ga", "Ga", "Ga", "Ga", "Ga", "Ga", "Ga", "Ga", "Ga", "Ga", "V", "V", "V", "V", "Ga", "Ga", "Ga", "Ga", "Ga", "V", "V", "Ga", "Ga", "Ga", "Ga", "Ga", "Ga", "Ga", "Ga", "Ga", "Ga", "Ga", "Ga", "V", "V", "V", "V", "V", "V", "Ga", "Ga", "Ga", "Ga", "Ga", "Ga", "Ga", "Ga", "Ga", "Ga", "Ga", "Ga", "V", "V", "V", "V", "V", "V", "Ga", "Ga", "Ga", "Ga", "Ga", "Ga", "Ga", "Ga", "Ga", "Ga", "Ga", "Ga", "Ga", "Ga", "Ga", "Ga", "Ga", "Ga", "V", "V", "V", "V", "V", "V", "Ga", "Ga", "Ga", "Ga", "Ga", "Ga", "Ga", "Ga", "Ga", "Ga", "Ga", "Ga"], "cartesian_positions_angstrom": [[5.134, 4.496, -15.771], [2.575, 4.498, -15.771], [3.855, 0.406, -15.663], [1.281, 0.252, -15.658], [6.429, 0.252, -15.659], [0.007, 9.392, -15.792], [6.408, 6.938, -15.708], [1.301, 6.939, -15.702], [5.14, 9.412, -15.718], [2.567, 9.411, -15.716], [0.008, 4.486, -15.653], [3.855, 6.823, -15.406], [3.854, 11.413, -14.304], [6.414, 2.569, -14.2], [1.295, 2.568, -14.2], [1.287, 11.268, -14.215], [6.421, 11.264, -14.216], [3.854, 2.721, -14.139], [6.344, 5.468, -13.594], [1.359, 5.448, -13.594], [6.4, 8.342, -13.588], [1.3, 8.371, -13.592], [3.853, 8.864, -13.549], [5.122, 0.253, -13.436], [2.589, 0.258, -13.433], [7.701, 0.275, -13.307], [3.848, 2.235, -11.583], [5.95, 12.26, -11.501], [1.756, 12.26, -11.501], [0.005, 2.168, -11.517], [0.009, 8.748, -11.393], [5.796, 5.511, -11.3], [1.905, 5.514, -11.301], [3.853, 8.919, -11.219], [3.853, 13.308, -10.913], [5.782, 3.261, -10.636], [1.918, 3.263, -10.635], [5.837, 10.043, -10.624], [1.871, 10.043, -10.62], [3.851, 6.643, -10.583], [0.006, 0.07, -10.465], [0.004, 6.597, -10.457], [3.848, 13.308, -8.396], [1.932, 3.305, -8.266], [5.763, 3.304, -8.268], [5.792, 10.01, -8.259], [1.906, 10.009, -8.256], [3.849, 6.645, -8.234], [0.002, 0.007, -8.141], [0.002, 6.654, -8.15], [3.849, 11.116, -7.502], [5.735, 1.101, -7.475], [1.961, 1.101, -7.475], [3.848, 4.423, -7.464], [0.001, 4.408, -7.459], [1.936, 7.781, -7.454], [5.761, 7.782, -7.454], [0.002, 11.102, -7.435], [5.77, 7.773, -5.104], [1.923, 7.773, -5.104], [0.0, 11.104, -5.104], [5.77, 1.11, -5.104], [3.846, 11.104, -5.104], [1.923, 1.11, -5.104], [0.0, 4.442, -5.104], [3.846, 4.442, -5.104], [0.0, 8.883, -4.318], [3.846, 8.883, -4.318], [1.923, 12.214, -4.318], [0.0, 2.221, -4.318], [5.77, 12.214, -4.318], [3.846, 2.221, -4.318], [1.923, 5.552, -4.318], [5.77, 5.552, -4.318], [0.0, 8.883, -1.963], [3.846, 8.883, -1.963], [1.923, 12.214, -1.963], [0.0, 2.221, -1.963], [5.77, 12.214, -1.963], [3.846, 2.221, -1.963], [1.923, 5.552, -1.963], [5.77, 5.552, -1.963], [1.923, 9.993, -1.178], [5.77, 9.993, -1.178], [3.846, 13.324, -1.178], [1.923, 3.331, -1.178], [0.0, 0.0, -1.178], [5.77, 3.331, -1.178], [3.846, 6.662, -1.178], [0.0, 6.662, -1.178], [1.923, 9.993, 1.178], [5.77, 9.993, 1.178], [3.846, 13.324, 1.178], [1.923, 3.331, 1.178], [7.693, 13.324, 1.178], [5.77, 3.331, 1.178], [3.846, 6.662, 1.178], [7.693, 6.662, 1.178], [3.846, 11.104, 1.963], [0.0, 11.104, 1.963], [5.77, 1.11, 1.963], [3.846, 4.442, 1.963], [1.923, 1.11, 1.963], [0.0, 4.442, 1.963], [5.77, 7.773, 1.963], [1.923, 7.773, 1.963], [3.846, 11.104, 4.318], [7.693, 11.104, 4.318], [5.77, 1.11, 4.318], [3.846, 4.442, 4.318], [1.923, 1.11, 4.318], [7.693, 4.442, 4.318], [5.77, 7.773, 4.318], [1.923, 7.773, 4.318], [5.77, 12.214, 5.104], [1.923, 12.214, 5.104], [0.0, 2.221, 5.104], [5.77, 5.552, 5.104], [3.846, 2.221, 5.104], [1.923, 5.552, 5.104], [0.0, 8.883, 5.104], [3.846, 8.883, 5.104], [1.921, 5.553, 7.434], [7.68, 8.876, 7.451], [3.855, 8.875, 7.45], [1.922, 12.25, 7.456], [5.768, 12.235, 7.461], [7.654, 2.232, 7.474], [3.882, 2.232, 7.474], [5.768, 5.542, 7.5], [1.922, 10.003, 8.144], [1.921, 3.323, 8.139], [5.767, 10.013, 8.229], [0.019, 6.649, 8.253], [3.824, 6.648, 8.252], [3.853, 0.028, 8.264], [7.684, 0.027, 8.262], [5.768, 3.35, 8.396], [1.919, 10.061, 10.45], [1.917, 3.26, 10.463], [5.765, 10.014, 10.576], [0.056, 6.616, 10.616], [3.781, 6.616, 10.614], [7.697, 0.07, 10.628], [3.835, 0.071, 10.631], [5.762, 3.351, 10.912], [5.764, 7.738, 11.208], [3.82, 11.144, 11.292], [0.018, 11.144, 11.29], [1.919, 7.911, 11.386], [1.918, 1.159, 11.514], [0.169, 4.4, 11.493], [3.664, 4.401, 11.492], [5.767, 1.098, 11.575], [1.913, 3.067, 13.289], [7.023, 3.079, 13.417], [4.494, 3.085, 13.421], [5.759, 7.794, 13.536], [0.616, 8.305, 13.58], [3.21, 8.303, 13.58], [0.561, 11.204, 13.583], [3.268, 11.204, 13.584], [5.76, 0.617, 14.127], [0.634, 5.397, 14.199], [3.193, 5.397, 14.2], [3.199, 0.77, 14.183], [0.626, 0.769, 14.184], [5.76, 5.248, 14.289], [5.758, 9.838, 15.394], [1.913, 12.178, 15.636], [7.045, 7.252, 15.701], [4.474, 7.253, 15.701], [1.913, 7.271, 15.778], [0.62, 9.725, 15.693], [3.205, 9.724, 15.693], [3.184, 3.086, 15.641], [0.64, 3.086, 15.64], [5.759, 2.933, 15.646], [4.481, 12.166, 15.754], [7.038, 12.165, 15.754], [0.634, 0.734, 17.089], [5.759, 0.692, 17.167], [3.191, 0.734, 17.09], [0.631, 5.384, 17.164], [5.759, 5.362, 17.106], [3.194, 5.385, 17.165], [0.628, 8.176, 17.91], [5.759, 8.229, 17.838], [3.198, 8.176, 17.911], [0.629, 11.24, 17.879], [5.759, 11.212, 17.882], [3.196, 11.24, 17.879], [7.04, 3.038, 17.918], [4.478, 3.038, 17.919], [1.912, 3.004, 17.909], [7.038, 9.699, 19.675], [4.48, 9.699, 19.676], [1.912, 9.766, 19.678], [0.627, 4.568, 19.739], [5.759, 4.561, 19.739], [3.197, 4.569, 19.739], [0.633, 1.539, 19.742], [5.759, 1.529, 19.744], [3.192, 1.539, 19.742], [0.63, 12.048, 20.544], [5.759, 12.053, 20.516], [3.194, 12.048, 20.544], [0.629, 7.339, 20.501], [5.759, 7.344, 20.511], [3.196, 7.339, 20.501], [7.041, 5.431, 21.984], [4.476, 5.431, 21.984], [1.912, 5.427, 21.933], [7.041, 0.646, 21.927], [4.476, 0.646, 21.928], [1.912, 0.65, 21.978], [0.63, 9.701, 21.956], [5.759, 9.701, 21.956], [3.194, 9.701, 21.956], [0.631, 3.038, 21.956], [5.759, 3.038, 21.956], [3.193, 3.039, 21.956], [0.63, 7.354, 23.368], [5.759, 7.349, 23.395], [3.194, 7.354, 23.368], [0.629, 12.063, 23.411], [5.758, 12.057, 23.4], [3.196, 12.063, 23.412], [0.628, 1.508, 24.174], [5.759, 1.516, 24.173], [3.197, 1.508, 24.174], [0.633, 4.538, 24.17], [5.759, 4.547, 24.168], [3.192, 4.539, 24.171], [7.037, 9.702, 24.236], [4.48, 9.703, 24.236], [1.912, 9.636, 24.235], [7.04, 3.037, 25.993], [4.478, 3.037, 25.994], [1.913, 3.072, 26.004], [0.627, 11.223, 26.004], [5.758, 11.169, 26.076], [3.197, 11.222, 26.005], [0.629, 8.161, 26.035], [5.759, 8.188, 26.03], [3.196, 8.162, 26.035], [0.634, 5.34, 26.824], [5.759, 5.382, 26.747], [3.191, 5.341, 26.824], [0.63, 0.689, 26.747], [5.759, 0.713, 26.808], [3.194, 0.689, 26.747]]}}, {"contact_face": "(100)", "contact_strains_percent": [-1.1, -4.2], "area_angstrom2": 89.7, "formula": "Ga58Si111V24", "electron_barrier_eV": 0.61, "hole_barrier_eV": 0.51, "interface_energy_J_per_m2": 1.27, "rough_electron_barriers_at_the_semiconductors_upper_and_lower_faces_from_the_field_in_its_middle_eV": [0.71, 0.52], "k_mesh": [4, 4, 1], "largest_force_eV_per_angstrom": 0.053, "relaxation_settled": true, "thickest_mixed_layer_angstrom": 0.0, "contact_atoms": 82, "contact_atoms_over_3.6_angstrom_from_the_semiconductors": 57, "structure_from_the_learned_potential": {"lattice_angstrom": [[-1.923, 9.993, 0.0], [-7.693, -6.662, 0.0], [2.823, -1.811, 38.582]], "species": ["Ga", "Ga", "Ga", "Ga", "Ga", "Ga", "Ga", "Ga", "V", "V", "V", "V", "Ga", "Ga", "Ga", "Ga", "Ga", "Ga", "Ga", "Ga", "V", "V", "V", "V", "Si", "Si", "Si", "Si", "Si", "Si", "Si", "Si", "Si", "Si", "Si", "Si", "Si", "Si", "Si", "Si", "Si", "Si", "Si", "Si", "Si", "Si", "Si", "Si", "Si", "Si", "Si", "Si", "Si", "Si", "Si", "Si", "Si", "Si", "Si", "Si", "Si", "Si", "Si", "Si", "Si", "Si", "Si", "Si", "Si", "Si", "Si", "Si", "Si", "Si", "Si", "Si", "Si", "Si", "Si", "Si", "Si", "Si", "Si", "Si", "Si", "Si", "Si", "Si", "Si", "Si", "Si", "Si", "Si", "Si", "Si", "Si", "Si", "Si", "Si", "Si", "Si", "Si", "Si", "Si", "Si", "Si", "Si", "Si", "Si", "Si", "Si", "Si", "Si", "Si", "Si", "Si", "Si", "Si", "Si", "Si", "Si", "Si", "Si", "Si", "Si", "Si", "Si", "Si", "Si", "Si", "Si", "Si", "Si", "Si", "Si", "Ga", "Ga", "Ga", "Ga", "Ga", "Ga", "Ga", "Ga", "Ga", "Ga", "V", "V", "V", "V", "Ga", "Ga", "Ga", "Ga", "Ga", "Ga", "Ga", "Ga", "V", "V", "V", "V", "Ga", "Ga", "Ga", "Ga", "Ga", "Ga", "Ga", "Ga", "Ga", "Ga", "Ga", "Ga", "V", "V", "V", "V", "Ga", "Ga", "Ga", "Ga", "Ga", "Ga", "Ga", "Ga", "V", "V", "V", "V", "Ga", "Ga", "Ga", "Ga"], "cartesian_positions_angstrom": [[-6.842, -2.599, -15.634], [-2.999, 0.742, -15.618], [-1.069, 2.385, -15.603], [-4.88, -0.97, -15.516], [-3.195, 8.728, -15.052], [-5.145, 7.053, -15.054], [-7.036, 5.359, -15.051], [-8.956, 3.713, -15.027], [-4.988, 1.108, -13.953], [-1.121, 4.405, -13.932], [-6.886, -0.622, -13.923], [-3.079, 2.777, -13.94], [-3.626, 5.319, -13.733], [-5.589, 3.657, -13.719], [-7.448, 1.919, -13.574], [-1.6, 6.882, -13.169], [-6.403, -3.127, -13.177], [-2.634, 0.249, -13.057], [-0.734, 1.962, -13.022], [-4.484, -1.519, -12.83], [-3.997, 7.652, -12.818], [-2.1, 9.422, -12.722], [-6.006, 5.941, -12.504], [-7.901, 4.361, -12.442], [-4.33, 2.377, -11.814], [-2.409, 4.164, -11.704], [-7.808, -1.763, -11.616], [-5.521, 0.304, -11.6], [-8.047, 2.382, -11.011], [-3.995, 5.983, -10.899], [-1.763, -1.023, -10.892], [-5.851, 3.945, -10.803], [-6.054, -3.674, -10.72], [-7.795, -5.755, -10.603], [-7.49, 0.205, -10.396], [-2.014, 2.388, -10.253], [-3.492, 0.442, -10.265], [-3.843, 6.599, -8.488], [-5.79, 3.451, -8.383], [-5.79, -3.357, -8.354], [-9.569, 3.358, -8.335], [-1.949, 3.261, -8.109], [-7.663, 0.005, -8.112], [-3.865, 0.028, -8.047], [-1.967, 7.766, -7.546], [-3.835, -2.279, -7.544], [-3.865, 4.461, -7.473], [-7.679, -2.254, -7.47], [-7.69, 4.463, -7.458], [-5.781, 1.226, -7.449], [-1.872, 1.053, -7.369], [-7.693, -2.221, -5.104], [-1.923, 7.773, -5.104], [-5.77, 1.11, -5.104], [-7.693, 4.442, -5.104], [-1.923, 1.11, -5.104], [-3.846, 4.442, -5.104], [-3.846, -2.221, -5.104], [-5.77, -1.11, -4.318], [-7.693, 2.221, -4.318], [-3.846, 2.221, -4.318], [-5.77, 5.552, -4.318], [-7.693, -4.442, -4.318], [-1.923, 5.552, -4.318], [-1.923, -1.11, -4.318], [-5.77, -1.11, -1.963], [-7.693, 2.221, -1.963], [-3.846, 2.221, -1.963], [-5.77, 5.552, -1.963], [-7.693, -4.442, -1.963], [-1.923, 5.552, -1.963], [-1.923, -1.11, -1.963], [-3.846, 0.0, -1.178], [-5.77, 3.331, -1.178], [-1.923, 3.331, -1.178], [-3.846, 6.662, -1.178], [-5.77, -3.331, -1.178], [-7.693, 0.0, -1.178], [-1.923, 9.993, -1.178], [-3.846, 0.0, 1.178], [-5.77, 3.331, 1.178], [-1.923, 3.331, 1.178], [-3.846, 6.662, 1.178], [-5.77, -3.331, 1.178], [-7.693, 0.0, 1.178], [-1.923, 9.993, 1.178], [-1.923, 1.11, 1.963], [-3.846, 4.442, 1.963], [-7.693, -2.221, 1.963], [-1.923, 7.773, 1.963], [-3.846, -2.221, 1.963], [-5.77, 1.11, 1.963], [-7.693, 4.442, 1.963], [-1.923, 1.11, 4.318], [-3.846, 4.442, 4.318], [-7.693, -2.221, 4.318], [-1.923, 7.773, 4.318], [-3.846, -2.221, 4.318], [-5.77, 1.11, 4.318], [-7.693, 4.442, 4.318], [-7.693, -4.442, 5.104], [-1.923, 5.552, 5.104], [-5.77, -1.11, 5.104], [-7.693, 2.221, 5.104], [-1.923, -1.11, 5.104], [-3.846, 2.221, 5.104], [-5.77, 5.552, 5.104], [-7.695, -4.428, 7.449], [-5.798, -1.099, 7.464], [-3.845, 2.231, 7.455], [-5.759, 5.533, 7.462], [-1.907, 5.566, 7.475], [-1.966, -1.131, 7.464], [-7.69, 2.194, 7.462], [-1.942, 9.984, 8.131], [-5.752, -3.328, 8.215], [-3.888, 0.018, 8.244], [-3.84, 6.634, 8.276], [-1.923, 3.348, 8.253], [-7.693, 0.001, 8.36], [-5.774, 3.311, 8.262], [-0.03, 0.005, 10.439], [-5.748, -3.336, 10.566], [-3.924, 0.041, 10.61], [-3.829, 6.604, 10.656], [-1.933, 3.349, 10.621], [-7.699, 0.029, 10.789], [-5.776, 3.296, 10.634], [-3.811, -2.202, 11.322], [-1.942, 1.104, 11.251], [-1.978, 7.862, 11.398], [-7.734, 4.414, 11.287], [-7.664, -2.268, 11.41], [-5.791, 1.157, 11.642], [-3.865, 4.362, 11.52], [-3.21, -1.702, 13.587], [-1.714, 0.752, 13.557], [-6.473, -5.573, 13.574], [-7.184, -2.887, 13.696], [-2.241, 8.502, 13.75], [-6.111, 5.811, 13.921], [-5.92, 1.748, 14.139], [-2.021, 5.118, 14.472], [-8.072, 0.295, 14.572], [-4.3, 4.021, 13.991], [-2.125, -0.791, 15.63], [-0.226, 0.863, 15.62], [-6.04, -4.062, 15.668], [-4.097, -2.444, 15.821], [-0.782, 3.419, 15.972], [-4.566, 0.09, 15.802], [-2.707, 1.817, 15.772], [-6.522, -1.509, 15.915], [-3.597, 6.736, 16.216], [-7.434, 3.399, 16.113], [-1.695, 8.44, 16.504], [-5.578, 5.115, 16.519], [-5.036, 2.565, 16.661], [-6.929, 0.927, 16.826], [-1.212, 5.929, 16.974], [-3.113, 4.27, 16.814], [-1.354, 0.268, 17.934], [-3.26, -1.404, 17.986], [-5.209, -3.085, 18.013], [-7.115, -4.763, 17.958], [-3.058, 2.231, 18.426], [-4.95, 0.566, 18.433], [-6.888, -1.084, 18.521], [-1.123, 3.886, 18.507], [-4.763, 4.21, 18.976], [-6.667, 2.546, 18.953], [-8.594, 0.885, 19.015], [-2.838, 5.865, 19.01], [-2.983, 0.213, 20.106], [-4.901, -1.451, 20.154], [-6.82, -3.131, 20.146], [-1.059, 1.866, 20.113], [-2.457, 9.311, 20.381], [-4.374, 7.646, 20.43], [-6.294, 5.98, 20.405], [-8.212, 4.302, 20.377], [-3.412, 2.658, 21.042], [-5.342, 0.992, 21.051], [-7.257, -0.682, 21.123], [-1.489, 4.322, 21.084], [-5.856, 3.522, 21.366], [-7.792, 1.881, 21.355], [-2.026, 6.882, 21.367], [-3.929, 5.203, 21.372], [-1.898, 0.907, 22.467], [-3.78, -0.813, 22.479], [-5.731, -2.423, 22.534], [-7.632, -4.118, 22.464]]}, "structure_relaxed_in_r2scan": {"lattice_angstrom": [[-1.923, 9.993, 0.0], [-7.693, -6.662, 0.0], [2.871, -1.775, 38.595]], "species": ["Ga", "Ga", "Ga", "Ga", "Ga", "Ga", "Ga", "Ga", "V", "V", "V", "V", "Ga", "Ga", "Ga", "Ga", "Ga", "Ga", "Ga", "Ga", "V", "V", "V", "V", "Si", "Si", "Si", "Si", "Si", "Si", "Si", "Si", "Si", "Si", "Si", "Si", "Si", "Si", "Si", "Si", "Si", "Si", "Si", "Si", "Si", "Si", "Si", "Si", "Si", "Si", "Si", "Si", "Si", "Si", "Si", "Si", "Si", "Si", "Si", "Si", "Si", "Si", "Si", "Si", "Si", "Si", "Si", "Si", "Si", "Si", "Si", "Si", "Si", "Si", "Si", "Si", "Si", "Si", "Si", "Si", "Si", "Si", "Si", "Si", "Si", "Si", "Si", "Si", "Si", "Si", "Si", "Si", "Si", "Si", "Si", "Si", "Si", "Si", "Si", "Si", "Si", "Si", "Si", "Si", "Si", "Si", "Si", "Si", "Si", "Si", "Si", "Si", "Si", "Si", "Si", "Si", "Si", "Si", "Si", "Si", "Si", "Si", "Si", "Si", "Si", "Si", "Si", "Si", "Si", "Si", "Si", "Si", "Si", "Si", "Si", "Ga", "Ga", "Ga", "Ga", "Ga", "Ga", "Ga", "Ga", "Ga", "Ga", "V", "V", "V", "V", "Ga", "Ga", "Ga", "Ga", "Ga", "Ga", "Ga", "Ga", "V", "V", "V", "V", "Ga", "Ga", "Ga", "Ga", "Ga", "Ga", "Ga", "Ga", "Ga", "Ga", "Ga", "Ga", "V", "V", "V", "V", "Ga", "Ga", "Ga", "Ga", "Ga", "Ga", "Ga", "Ga", "V", "V", "V", "V", "Ga", "Ga", "Ga", "Ga"], "cartesian_positions_angstrom": [[-6.876, -2.663, -15.624], [-3.057, 0.716, -15.598], [-1.117, 2.353, -15.596], [-4.932, -1.013, -15.522], [-3.256, 8.719, -15.036], [-5.188, 7.008, -15.058], [-7.059, 5.309, -15.062], [-8.984, 3.689, -15.021], [-5.052, 1.066, -13.963], [-1.174, 4.384, -13.947], [-6.948, -0.653, -13.963], [-3.128, 2.752, -13.922], [-3.664, 5.306, -13.782], [-5.615, 3.643, -13.746], [-7.478, 1.895, -13.584], [-1.65, 6.855, -13.222], [-6.468, -3.135, -13.129], [-2.682, 0.265, -12.982], [-0.77, 1.926, -13.012], [-4.522, -1.505, -12.875], [-4.027, 7.623, -12.793], [-2.131, 9.376, -12.717], [-6.023, 5.972, -12.47], [-7.909, 4.359, -12.458], [-4.379, 2.332, -11.817], [-2.465, 4.104, -11.706], [-7.867, -1.713, -11.649], [-5.596, 0.288, -11.64], [-8.092, 2.35, -11.032], [-3.962, 6.005, -10.907], [-1.809, -0.995, -10.878], [-5.886, 3.942, -10.836], [-5.91, -3.695, -10.718], [-7.772, -5.794, -10.599], [-7.506, 0.199, -10.363], [-1.887, 2.441, -10.197], [-3.45, 0.596, -10.295], [-3.831, 6.594, -8.49], [-5.788, 3.445, -8.409], [-5.777, -3.357, -8.342], [-9.574, 3.356, -8.315], [-1.91, 3.288, -8.063], [-7.661, 0.014, -8.084], [-3.861, 0.049, -8.093], [-1.968, 7.765, -7.532], [-3.817, -2.262, -7.558], [-3.864, 4.459, -7.475], [-7.649, -2.243, -7.452], [-7.682, 4.458, -7.454], [-5.771, 1.23, -7.451], [-1.875, 1.064, -7.367], [-7.693, -2.221, -5.104], [-1.923, 7.773, -5.104], [-5.77, 1.11, -5.104], [-7.693, 4.442, -5.104], [-1.923, 1.11, -5.104], [-3.846, 4.442, -5.104], [-3.846, -2.221, -5.104], [-5.77, -1.11, -4.318], [-7.693, 2.221, -4.318], [-3.846, 2.221, -4.318], [-5.77, 5.552, -4.318], [-7.693, -4.442, -4.318], [-1.923, 5.552, -4.318], [-1.923, -1.11, -4.318], [-5.77, -1.11, -1.963], [-7.693, 2.221, -1.963], [-3.846, 2.221, -1.963], [-5.77, 5.552, -1.963], [-7.693, -4.442, -1.963], [-1.923, 5.552, -1.963], [-1.923, -1.11, -1.963], [-3.846, 0.0, -1.178], [-5.77, 3.331, -1.178], [-1.923, 3.331, -1.178], [-3.846, 6.662, -1.178], [-5.77, -3.331, -1.178], [-7.693, 0.0, -1.178], [-1.923, 9.993, -1.178], [-3.846, 0.0, 1.178], [-5.77, 3.331, 1.178], [-1.923, 3.331, 1.178], [-3.846, 6.662, 1.178], [-5.77, -3.331, 1.178], [-7.693, 0.0, 1.178], [-1.923, 9.993, 1.178], [-1.923, 1.11, 1.963], [-3.846, 4.442, 1.963], [-7.693, -2.221, 1.963], [-1.923, 7.773, 1.963], [-3.846, -2.221, 1.963], [-5.77, 1.11, 1.963], [-7.693, 4.442, 1.963], [-1.923, 1.11, 4.318], [-3.846, 4.442, 4.318], [-7.693, -2.221, 4.318], [-1.923, 7.773, 4.318], [-3.846, -2.221, 4.318], [-5.77, 1.11, 4.318], [-7.693, 4.442, 4.318], [-7.693, -4.442, 5.104], [-1.923, 5.552, 5.104], [-5.77, -1.11, 5.104], [-7.693, 2.221, 5.104], [-1.923, -1.11, 5.104], [-3.846, 2.221, 5.104], [-5.77, 5.552, 5.104], [-7.691, -4.424, 7.444], [-5.795, -1.101, 7.464], [-3.847, 2.23, 7.456], [-5.749, 5.526, 7.463], [-1.901, 5.561, 7.474], [-1.964, -1.137, 7.468], [-7.681, 2.192, 7.464], [-1.937, 9.984, 8.112], [-5.738, -3.333, 8.205], [-3.888, 0.018, 8.242], [-3.829, 6.621, 8.284], [-1.924, 3.344, 8.245], [-7.69, -0.002, 8.359], [-5.769, 3.31, 8.278], [-0.025, -0.013, 10.41], [-5.748, -3.35, 10.547], [-3.915, 0.028, 10.604], [-3.822, 6.589, 10.665], [-1.935, 3.341, 10.605], [-7.699, 0.017, 10.793], [-5.763, 3.293, 10.653], [-3.808, -2.216, 11.313], [-1.931, 1.096, 11.225], [-1.977, 7.861, 11.4], [-7.742, 4.402, 11.271], [-7.656, -2.291, 11.389], [-5.782, 1.139, 11.636], [-3.846, 4.347, 11.564], [-3.148, -1.741, 13.562], [-1.692, 0.768, 13.531], [-6.406, -5.555, 13.577], [-7.268, -2.95, 13.667], [-2.209, 8.568, 13.731], [-6.067, 5.8, 13.956], [-5.932, 1.714, 14.156], [-1.986, 5.079, 14.468], [-8.153, 0.345, 14.59], [-4.274, 3.972, 14.056], [-2.137, -0.782, 15.622], [-0.228, 0.896, 15.61], [-6.024, -4.037, 15.666], [-4.086, -2.411, 15.817], [-0.761, 3.431, 16.022], [-4.554, 0.099, 15.821], [-2.692, 1.824, 15.774], [-6.536, -1.493, 15.855], [-3.6, 6.765, 16.267], [-7.439, 3.437, 16.153], [-1.709, 8.481, 16.504], [-5.588, 5.145, 16.572], [-5.027, 2.592, 16.607], [-6.938, 0.942, 16.788], [-1.224, 5.965, 16.98], [-3.127, 4.295, 16.759], [-1.355, 0.288, 17.923], [-3.238, -1.414, 18.003], [-5.163, -3.126, 18.032], [-7.112, -4.742, 17.953], [-3.095, 2.276, 18.443], [-4.956, 0.573, 18.42], [-6.877, -1.079, 18.49], [-1.15, 3.92, 18.526], [-4.813, 4.26, 18.963], [-6.654, 2.55, 18.95], [-8.603, 0.91, 19.01], [-2.858, 5.882, 19.007], [-2.975, 0.215, 20.094], [-4.917, -1.435, 20.161], [-6.824, -3.108, 20.141], [-1.058, 1.869, 20.094], [-2.454, 9.326, 20.398], [-4.381, 7.659, 20.447], [-6.294, 5.983, 20.388], [-8.22, 4.325, 20.407], [-3.414, 2.66, 21.08], [-5.34, 1.007, 21.048], [-7.27, -0.663, 21.091], [-1.494, 4.318, 21.126], [-5.859, 3.526, 21.364], [-7.789, 1.878, 21.367], [-2.023, 6.888, 21.392], [-3.934, 5.21, 21.372], [-1.916, 0.938, 22.484], [-3.783, -0.799, 22.482], [-5.71, -2.457, 22.511], [-7.646, -4.11, 22.47]]}}], "run_times": ["structure search with the learned potential PET-MAD, 2 runs (193 to 252 atoms): 1,109 to 1,237 s each on 16 vCPUs (AMD EPYC).", "r²SCAN relaxation in our DFT code (252 atoms): 466 s on 60 vCPUs (Intel Xeon).", "r²SCAN single point in our DFT code (252 atoms): 548 s on 60 vCPUs (AMD EPYC).", "r²SCAN relaxation in our DFT code (193 atoms): 595 s on 16 vCPUs (Intel Xeon).", "r²SCAN single point in our DFT code (193 atoms): 164 s on 60 vCPUs (AMD EPYC)."]}